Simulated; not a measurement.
{"formula": "Zr2TiNi2Pd2As4", "space_group": "Pm", "property": "Bader charges", "method": {"name": "r²SCAN, with Bader's analysis of the density", "program": "our DFT code", "known_error": "In our tests on over 100 crystals, our DFT code's and VASP's mean charges of an element differed by 0.01 e in the median, and by about 0.3 e at most, in perchlorates, where our DFT code's match a calculation with all the electrons."}, "notes": ["Sites are numbered by element in the order of the structure's list, and are given only where an element's atoms differ by 0.05 e or more.", "A Bader charge is not an oxidation state: in a salt it's usually smaller, and in an alloy it also counts how the atoms share the space.", "Our own script averages the atoms' charges, and gives any maximum of the density on a bond between two like atoms of a non-metal or metalloid to those atoms.", "Electrons between the atoms, as in an electride, count as an atom's unless the density has a maximum there."], "values": {"mean_charges_e": {"Zr": 1.68, "Ti": 1.42, "Ni": -0.14, "Pd": -0.44, "As": -0.9}, "charges_of_unlike_sites_e": {"Zr1": 1.64, "Zr2": 1.72, "As1": -0.69, "As2": -0.86, "As3": -1.1, "As4": -0.96}, "mean_basin_volumes_Å3": {"Zr": 13.7, "Ti": 10.5, "Ni": 13.1, "Pd": 18.8, "As": 20.8}}, "structure": {"cell": {"a": 6.469, "b": 3.826, "c": 7.472, "beta": 90.72}, "sites": [["Zr", "1a", 0, 0, 0], ["Zr", "1b", 0.4436, 0.5, 0.5035], ["Ti", "1a", 0.5081, 0, 0.8775], ["Ni", "1b", 0.3401, 0.5, 0.1299], ["Ni", "1b", 0.8215, 0.5, 0.7476], ["Pd", "1a", 0.1216, 0, 0.6215], ["Pd", "1a", 0.6089, 0, 0.2527], ["As", "1a", 0.2117, 0, 0.2987], ["As", "1a", 0.7315, 0, 0.5828], ["As", "1b", 0.2284, 0.5, 0.8263], ["As", "1b", 0.7126, 0.5, 0.053]], "relaxed_in": "r²SCAN", "starting_structure": "a calculated one from the Open Quantum Materials Database"}, "ground_state": {"method": "r²SCAN", "program": "our DFT code", "energy_above_hull_meV_per_atom": 35, "magnetic_order": "none"}, "run_times": {"this_property": ["Our DFT code, r²SCAN single point with Bader charges (11 atoms, 480 k-points): 69 s on 16 vCPUs (Intel Xeon)."]}}